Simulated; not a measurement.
{"formula": "YTa3O9", "space_group": "P1", "property": "relaxed structure and formation energy", "method": {"name": "r²SCAN", "program": "dft", "known_error": "On oxides and halides in our tests, it missed measured formation enthalpies by 0.07 eV per atom and volumes by 1% on average. Its competing phases and elements may have used one too. Put on one zero, their energies agreed within 0.13 meV per atom in nine of ten, but about one magnetic run in fifty ended in another state."}, "notes": ["The values with spin–orbit coupling rest on a further run, with no atom moved. All the others leave it out.", "The hull is built from a list of measured and predicted phases of these elements, in the same method. Most of those were relaxed by a learned potential and then loosely by DFT, which in a few left the potential's cell as it was.", "In our tests the cohesive energies of 22 transition metals missed by 0.4 eV per atom on average, and a compound carries its elements' errors in proportion.", "A label such as Y1 counts that element's sites, in the structure's order.", "The formation energy is relative to hcp Y (ferromagnetic in r²SCAN, unlike the real metal; the moments lower that metal by about 40 meV per Y atom), bcc Ta and O₂ molecules.", "In a wide-gap oxide of Ti, V, Nb, Ta, Mo or W, the gap in r²SCAN is typically 0 to 15% below the measured edge of absorption, by our tests."], "caution": "Some of these results are doubtful; see the notes after them.", "values": {"formation_energy_eV_per_atom": -3.266, "energy_above_hull_meV_per_atom": 46, "cohesive_energy_eV_per_atom": 7.39, "band_gap_eV": 3.49, "gap_is_direct": true, "least_direct_gap_eV": 3.49, "density_g_per_cm3": 7.3, "volume_Å3_per_atom": 13.58, "magnetic_order": "none", "formation_energy_with_spin_orbit_eV_per_atom": -3.262, "band_gap_with_spin_orbit_eV": 3.43, "least_direct_gap_with_spin_orbit_eV": 3.43, "dimensions_of_bonding": 3, "is_polar": true, "nearest_neighbours_Å": {"Ta–O": 1.88, "Y–O": 2.29}, "neighbours": {"Y1": "8 O at 2.29 to 2.47 Å [3 more O at 3.12 to 3.19 Å]", "Y2": "9 O (8 at 2.33 to 2.58 and 1 at 2.97 Å) [3 more O at 3.16 to 3.24 Å]", "Ta1, Ta2, Ta3, Ta4, Ta5 and Ta6": "6 O at 1.88 to 2.16 Å [TaO₆ octahedron, uneven bonds, angles 77 to 107°]", "O1, O2, O3, O4, O8, O10, O14, O16 and O17": "2 Ta at 1.88 to 2.06 Å (150 to 169° apart) and 1 Y at 2.36 to 2.58 Å", "O5, O6, O7, O12 and O18": "2 Ta at 1.88 to 1.94 Å (160 to 177° apart)", "O9": "2 Ta at 2.03 and 2.07 Å (156° apart) and 2 Y at 2.29 and 2.97 Å", "O11, O13 and O15": "2 Ta at 2.02 to 2.16 Å and 2 Y at 2.31 to 2.44 Å"}, "shortest_distances_of_other_pairs_Å": {"Y–Ta": 3.26, "Ta–Ta": 3.75, "Y–Y": 3.79}, "lowest_mixture_of_other_formulas": [{"formula": "YTa7O19", "space_group": "P-6c2", "share_of_atoms": 0.692, "formation_energy_eV_per_atom": -3.201, "structure_is_from": "the Materials Project"}, {"formula": "YTaO4", "space_group": "P2/c", "share_of_atoms": 0.308, "formation_energy_eV_per_atom": -3.563, "structure_is_from": "the Materials Project"}], "energy_above_that_mixture_meV_per_atom": 46}, "structure": {"cell": {"a": 5.415, "b": 8.756, "c": 8.772, "alpha": 66.19, "beta": 72.02, "gamma": 71.57}, "sites": [["Y", "1a", 0, 0, 0], ["Y", "1a", 0.3421, 0.3256, 1.0008], ["Ta", "1a", 0.1089, 0.5557, 0.2487], ["Ta", "1a", 0.2785, 0.724, 0.7469], ["Ta", "1a", 0.4322, 0.8736, 0.2598], ["Ta", "1a", 0.5997, 0.0456, 0.7484], ["Ta", "1a", 0.7727, 0.2153, 0.2638], ["Ta", "1a", 0.9429, 0.3948, 0.7307], ["O", "1a", 0.1332, 0.5353, 0.7431], ["O", "1a", 0.0673, 0.0091, 0.2598], ["O", "1a", 0.1786, 0.6123, 0.9994], ["O", "1a", 0.238, 0.189, 0.739], ["O", "1a", 0.3239, 0.6844, 0.2572], ["O", "1a", 0.3759, 0.8032, 0.5004], ["O", "1a", 0.4893, 0.8535, 0.7583], ["O", "1a", 0.4542, 0.3811, 0.2174], ["O", "1a", 0.4352, 0.9721, 1.0018], ["O", "1a", 0.5906, 0.522, 0.7896], ["O", "1a", 0.5868, 0.0818, 0.1895], ["O", "1a", 0.6915, 0.1351, 0.5046], ["O", "1a", 0.7127, 0.206, 0.8135], ["O", "1a", 0.8184, 0.7601, 0.2082], ["O", "1a", 0.9471, 0.2728, 0.9987], ["O", "1a", 0.9603, 0.9005, 0.7839], ["O", "1a", 0.9826, 0.361, 0.2417], ["O", "1a", 0.9738, 0.469, 0.4933]], "relaxed_in": "r²SCAN", "before_relaxation": {"source": "a calculated one from the Materials Project", "space_group": "P1", "cell": {"a": 5.562, "b": 8.824, "c": 8.861, "alpha": 66.51, "beta": 71.71, "gamma": 71.65}, "sites": [["Y", "1a", 0, 0, 0], ["Y", "1a", 0.3486, 0.2841, 0.996], ["Ta", "1a", 0.0826, 0.5627, 0.2442], ["Ta", "1a", 0.2448, 0.7244, 0.7524], ["Ta", "1a", 0.415, 0.8804, 0.2642], ["Ta", "1a", 0.5893, 0.053, 0.7389], ["Ta", "1a", 0.7407, 0.2356, 0.2542], ["Ta", "1a", 0.9146, 0.4071, 0.7323], ["O", "1a", 0.0845, 0.544, 0.7706], ["O", "1a", 0.0877, 0.0685, 0.219], ["O", "1a", 0.1626, 0.6464, 0.9979], ["O", "1a", 0.2371, 0.2199, 0.7765], ["O", "1a", 0.2402, 0.7422, 0.2287], ["O", "1a", 0.329, 0.8092, 0.5029], ["O", "1a", 0.3841, 0.898, 0.7697], ["O", "1a", 0.414, 0.3928, 0.2242], ["O", "1a", 0.4741, 0.9995, 0.9977], ["O", "1a", 0.5653, 0.5423, 0.7689], ["O", "1a", 0.5865, 0.071, 0.2166], ["O", "1a", 0.6638, 0.1443, 0.4973], ["O", "1a", 0.7392, 0.2148, 0.7778], ["O", "1a", 0.7605, 0.7444, 0.2263], ["O", "1a", 0.8389, 0.2871, 0.997], ["O", "1a", 0.9071, 0.8913, 0.7693], ["O", "1a", 0.9365, 0.3927, 0.225], ["O", "1a", 0.9971, 0.4766, 0.4937]]}}, "notes_on_the_results": {"notes": ["DFT reaches this structure both by itself and after a learned potential has taken the relaxation's first steps. No distortion of lower symmetry was looked for, except any that an order of spins or orbitals brings, so the crystal may be unstable against one.", "The crystal's relaxation moved far from the starting structure.", "Through its 8 O, Y1 shares faces with 2 Ta, edges with 2 Y and 4 Ta, and corners with 2 Ta. Through its 9 O, Y2 shares faces with 2 Ta, and edges with 2 Y and 6 Ta. Through their 6 O, Ta1 and Ta2 each share a face with 1 Y, and corners with 1 Y and 6 Ta (Ta–O–Ta 150 to 173°). Through their 6 O, Ta3 and Ta4 each share edges with 3 Y, and corners with 6 Ta (Ta–O–Ta 146 to 177°). Through their 6 O, Ta5 and Ta6 each share a face with 1 Y, edges with 2 Y, and corners with 6 Ta (Ta–O–Ta 146 to 177°).", "Another structure of this formula, one from the Materials Project in space group P2_1/m, lies 45 meV per atom below the crystal. That structure has a formation energy of −3.311 eV per atom and 12.4 Å³ per atom, and is listed with 26 atoms in its primitive cell. On its own mesh of k-points, that structure's gap is 4.0 eV in r²SCAN.", "No moments survive from a start with parallel spins.", "The band gap is direct, at Γ. The valence bands are as high at the zone-boundary point k = (0.5, 0.5, 0), to within 0.01 eV. Here k is in the reciprocal axes of the conventional cell."]}, "run_times": {"relaxation_and_ground_state": ["The learned potential PET-MAD, first guess at the structure, which DFT may not use (26 atoms): 29 s on 4 vCPUs (AMD EPYC).", "r²SCAN single point, 3 runs (26 atoms): from 19 s (24 k-points, spin-polarised) to 28 s (120 k-points) on 16 vCPUs (AMD EPYC), summing to 74 s.", "r²SCAN single point (26 atoms, 24 k-points): 26 s on 4 vCPUs (AMD EPYC).", "r²SCAN relaxation, 2 runs (26 atoms): 19 s (36 k-points, 6 steps) and 19 s (18 k-points, 8 steps) on 16 vCPUs (AMD EPYC).", "r²SCAN single point with band energies, 3 runs (26 atoms, 36 k-points): from 13 s (bands at 15 k-points) to 43 s (bands at 149 k-points) on 16 vCPUs (AMD EPYC), summing to 77 s.", "r²SCAN+SOC single point with band energies (26 atoms, 24 k-points, bands at 14 k-points): 37 s on 16 vCPUs (AMD EPYC).", "Together these used 64 vCPU-minutes."]}}